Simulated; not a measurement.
{"subject": "Segregation of B to the coincidence interface of Ir(111) with bcc Ta(110)", "series": ["Guests at the coincidence interface of Ir(111) with bcc Ta(110), in which the guest changes", "B at the interfaces of Ir (fcc), in which the other material or the faces that meet changes"], "method": "Plane-wave PAW r²SCAN, at a cutoff of 570 eV, with no spin–orbit coupling, zero-point energy or entropy. The periodic cell has 112 sites and one guest for every 0.77 nm² of the interface, 8.2 Å from its images. Its size is fixed, and its second interface, whose atoms are held, is 13.4 Å away across the Ir. The learned potential PET-MAD proposed forms at the interface from 72 starts. r²SCAN relaxed 7 of those forms, mostly the likeliest to be lowest. The perfect crystal, in a cell of 108 sites, was searched likewise. The starts had the guest both on sites and in holes, and an atom that it replaces goes to the perfect crystal. A guest beside a vacancy wasn't tried, and a large one may lie lower there. Nor was it tried on the sites of the Ta or inside that, where it may lie lower. Relaxations ran to 0.015 eV/Å, looser than the program's default, on 5 k-points with a Gaussian smearing of 0.25 eV. Each energy is a single point on 33 k-points, at a smearing of 0.15 eV, with a search for lower electronic states, extrapolated to no smearing. In those the program solves a few k-points and interpolates to the rest, which isn't its default, and the search's trials take a coarser mesh. The other cells' meshes are about as dense. The other methods are such single points on r²SCAN's lowest structures, scaled to their own volume of Ir: PBEsol (330 eV, lengths × 0.9959) and RPBE (330 eV, lengths × 1.011). Neighbours are an element's atoms up to 1.25 times as far as its nearest. A segregation energy is a form's energy less that of the guest's lowest form in the perfect crystal, so a negative one means that the interface binds it. Whether the guest would dissolve or precipitate isn't tested.", "known_errors": "In our tests on 6 cases at interfaces, twice the area moved the lowest segregation energy by 0.04 eV on average (8% of the mean size, and at most 0.11 eV), and the change in the work of separation by 0.07 eV on average (8% of the mean size, and at most 0.18 eV). Harder searches on other potentials found a form over 0.05 eV lower, in the bulk or at the interface, in none of 20 random cases, and on the faces in 4 of 20. None of those tests had a compound wire or SiO2. ", "lab_check": "Too few measurements could be compared to pass or fail our segregation energies at interfaces. Against the only one, a loosely measured enthalpy at Al's interface with Al₂O₃, r²SCAN bound the guest too weakly, by 57% of the measured size.", "clean_interface": {"method": "r²SCAN", "surface_cells_of_wire_and_partner": [6, 5], "angle_between_their_shortest_lattice_vectors_deg": 19.5, "wire_strain_percent": 0, "partner_principal_strains_percent": [0.8, -1.3], "wire_thickness_A": 13.4, "partner_thickness_A": 9.3, "wire_atoms_in_a_full_layer": 12, "wire_atoms_added_at_the_interface": 0, "wires_outer_layers": [{"atoms": 12, "spacing_from_the_partners_first_layer_A": 2.3}], "pairs_across_the_interface": {"Ir-Ta": {"shortest_A": 2.51, "within_3.73_A": {"pairs_per_nm2": 52.1, "mean_A": 3.0}}}, "work_of_separation_J_m2": 5.7, "work_of_parting_one_layer_within_the_wire_J_m2": 3.67, "found_by": "learned potentials' searches over translations and the number of the wire's atoms, with the lowest forms relaxed in r²SCAN. The orientation and termination were chosen, and the interface was kept sharp."}, "in_the_perfect_crystal": [{"form": "interstitial", "r²SCAN": {"nearest_site_of_the_clean_cell_A": 1.92, "guest_to_neighbours_A": {"Ir": [2.05, 2.05, 2.05, 2.05, 2.05, 2.05]}, "guest_Voronoi_volume_A3": 8.6, "largest_move_of_the_host_A": 0.13, "guest_Bader_charge_e": 0.39}}, {"form": "in place of Ir", "r²SCAN": {"site_without_the_guest": {"neighbours": "12 Ir at a mean 2.72 Å", "Voronoi_volume_A3": 14.2}, "guest_off_that_site_A": 1.4, "guest_to_neighbours_A": {"Ir": [2.04, 2.04, 2.04, 2.04, 2.45]}, "guest_Voronoi_volume_A3": 12.5, "largest_move_of_the_host_A": 0.07, "guest_Bader_charge_e": 0.48, "above_the_lowest_eV": 0.61}}], "at_the_interface": [{"form": "interstitial, on the plane", "such_places_per_nm2": 2.6, "r²SCAN": {"nearest_site_of_the_clean_cell_A": 1.79, "guest_to_neighbours_A": {"Ir": [2.0, 2.02, 2.11], "Ta": [2.21, 2.25, 2.3]}, "guest_Voronoi_volume_A3": 10.2, "largest_move_of_the_host_A": 0.26, "guest_Bader_charge_e": -0.31, "segregation_energy_eV": -0.62}}, {"form": "interstitial, on the plane", "such_places_per_nm2": 2.6, "r²SCAN": {"nearest_site_of_the_clean_cell_A": 1.8, "guest_to_neighbours_A": {"Ir": [1.99, 2.08, 2.2], "Ta": [2.15, 2.27, 2.35]}, "guest_Voronoi_volume_A3": 10.3, "largest_move_of_the_host_A": 0.29, "guest_Bader_charge_e": -0.48, "segregation_energy_eV": -0.5}}, {"form": "interstitial, on the plane", "such_places_per_nm2": 2.6, "r²SCAN": {"nearest_site_of_the_clean_cell_A": 1.67, "guest_to_neighbours_A": {"Ir": [2.04, 2.05, 2.1], "Ta": [2.17, 2.28, 2.38]}, "guest_Voronoi_volume_A3": 10.2, "largest_move_of_the_host_A": 0.52, "guest_Bader_charge_e": -0.43, "segregation_energy_eV": -0.47}}, {"form": "interstitial, on the plane", "such_places_per_nm2": 2.6, "r²SCAN": {"nearest_site_of_the_clean_cell_A": 1.55, "guest_to_neighbours_A": {"Ir": [1.97, 2.13, 2.14], "Ta": [2.14, 2.31, 2.5, 2.56]}, "guest_Voronoi_volume_A3": 10.3, "largest_move_of_the_host_A": 0.47, "guest_Bader_charge_e": -0.43, "segregation_energy_eV": -0.42}}, {"form": "interstitial, on the plane", "such_places_per_nm2": 2.6, "r²SCAN": {"nearest_site_of_the_clean_cell_A": 1.73, "guest_to_neighbours_A": {"Ir": [1.98, 2.04, 2.1], "Ta": [2.19, 2.26, 2.3]}, "guest_Voronoi_volume_A3": 10.0, "largest_move_of_the_host_A": 0.28, "guest_Bader_charge_e": -0.32, "segregation_energy_eV": -0.38}}, {"form": "interstitial, on the plane", "such_places_per_nm2": 2.6, "r²SCAN": {"nearest_site_of_the_clean_cell_A": 1.77, "guest_to_neighbours_A": {"Ir": [2.04, 2.09, 2.09], "Ta": [2.19, 2.24, 2.32]}, "guest_Voronoi_volume_A3": 10.1, "largest_move_of_the_host_A": 0.44, "guest_Bader_charge_e": -0.52, "segregation_energy_eV": -0.37}}], "lowest_form": {"segregation_energy_eV": {"r²SCAN": -0.62, "PBEsol": -0.75, "RPBE": -0.56}, "agreement": "The methods agree on the sign. In r²SCAN, PBEsol and RPBE the interface binds the guest. They span 0.19 eV, or 25% of the largest."}, "cohesion": {"method": "The cell is parted between its two materials by 13 Å of vacuum, with a dipole correction, and relaxed. The change in the work of separation is the guest's energy on the faces less that in its lowest form at the interface (Rice and Wang's measure), so a positive one strengthens it and a negative one embrittles it. This is ideal brittle parting, with no plasticity, and it matters only as far as the guest gathers there. r²SCAN relaxed 3 of the potential's forms on the faces. The two materials stay joined at the cell's second interface.", "lab_check": "This sort missed its lab check, of the sign of a guest's effect on adhesion. With the guest in the lowest form that counted on either face, r²SCAN (in some cases r²SCAN+rVV10) had the right sign in 12 of 13 cases where it lowers a measured adhesion, and in 6 of 11 where it raises one (3 of 11 before we found values on oxides' faces unsound, and stopped counting them). With the guest kept on the wire's face those were 9 of 13 and 9 of 11. Most of the measurements are loose, and a bare face can be far more reactive than a real one.", "doubts": ["Some of these results are doubtful; see the notes after them."], "with_the_guest_on_the_face_of_the_wire": {"form": "added, 1.2 Å beyond the outermost plane of the face of Ir", "r²SCAN": {"guest_to_neighbours_A": {"Ir": [2.0, 2.01, 2.01]}, "largest_move_of_the_host_A": 0.12, "guest_Bader_charge_e": 0.49, "change_in_work_function_eV": -0.02, "segregation_energy_eV": -1.35}, "change_in_work_of_separation_eV_per_guest": {"r²SCAN": -0.73, "PBEsol": -0.54, "RPBE": -0.55}, "at_this_coverage": {"r²SCAN": {"J_m2": -0.15, "percent_of_the_clean_work": -2.7}}, "agreement": "The methods agree on the sign. In r²SCAN, PBEsol and RPBE it lowers the work of separation of the interface. They span 0.19 eV, or 26% of the largest."}, "with_the_guest_on_the_face_of_the_other_material": {"form": "added, 0.7 Å beyond the outermost plane of the face of Ta", "r²SCAN": {"guest_to_neighbours_A": {"Ta": [2.13, 2.13, 2.3, 2.31]}, "largest_move_of_the_host_A": 0.39, "guest_Bader_charge_e": -1.39, "change_in_work_function_eV": 0.08, "segregation_energy_eV": -1.13}, "change_in_work_of_separation_eV_per_guest": {"r²SCAN": -0.51, "PBEsol": -0.24, "RPBE": -0.37}, "at_this_coverage": {"r²SCAN": {"J_m2": -0.11, "percent_of_the_clean_work": -1.9}}, "agreement": "The methods agree on the sign. In r²SCAN, PBEsol and RPBE it lowers the work of this parting, which isn't the easiest. They span 0.27 eV, or 53% of the largest."}, "notes_on_the_results": {"doubts": ["The clean Ir parts more easily within itself, so this isn't where the joint would break, and its own atoms may also gain by staying on the other face."]}}, "structure": {"about": "The lowest form at the interface, relaxed in r²SCAN, in Å, from the guest outwards. The interface is normal to z.", "cell": [[-4.078, 7.063, 0.0], [-6.797, -7.063, 0.0], [-0.947, -0.616, 22.764]], "atoms": "B 0.00 0.00 0.00; Ir 1.40 -0.65 -1.28; Ir -1.46 -0.70 -1.21; Ir -0.09 1.77 -1.14; Ta -1.78 0.24 1.30; Ta 0.90 1.61 1.29; Ta 1.37 -1.34 1.27; Ta -1.17 -2.62 1.22; Ir 0.04 -3.01 -1.00; Ir 2.66 1.70 -1.05; Ir -0.05 0.19 -3.40; Ir -2.79 1.71 -1.05; Ta -0.19 -0.59 3.61; Ta -2.26 2.99 1.23; Ta 3.76 0.23 1.21; Ir -2.77 -2.96 -1.08; Ir 1.31 -2.18 -3.39; Ir -1.38 -2.20 -3.38; Ir 4.07 -0.68 -1.13; Ta -0.72 2.23 3.59; Ir -4.12 -0.53 -1.13; Ta 2.27 0.81 3.60; Ir 2.71 0.18 -3.39; Ir -2.75 0.18 -3.39; Ir 1.30 2.53 -3.33; Ir 1.38 4.04 -0.97; Ir -1.43 2.55 -3.36; Ir -1.40 4.13 -1.02; Ta -4.14 -1.37 1.24; Ta 3.28 2.99 1.23; Ta 0.16 4.43 1.26; Ta -2.63 -2.00 3.58; Ta -3.20 0.82 3.61; Ta 0.35 -3.41 3.60; Ta 2.81 -2.01 3.61; Ta 1.73 3.65 3.60; Ir -0.06 -4.53 -3.34; Ir -1.49 -5.32 -1.08; Ta -0.52 -5.56 1.24; Ir -0.04 -1.38 -5.58; Ir 1.32 0.98 -5.57; Ir 4.01 2.56 -3.36; Ir -1.41 0.99 -5.58; Ir -0.02 4.86 -3.37; Ta 0.76 1.50 5.88; Ta -1.70 0.08 5.88; Ta 1.32 -1.34 5.89; Ir 2.69 -1.38 -5.57; Ir 5.38 0.19 -3.36; Ta -2.07 -4.83 3.59; Ir -2.76 -1.38 -5.57; Ir -0.05 3.32 -5.56; Ir 2.67 4.90 -3.34; Ta -1.14 -2.75 5.89; Ir 1.31 -3.73 -5.58; Ir -1.41 -3.75 -5.57; Ta -2.22 2.90 5.91; Ta 3.74 0.07 5.87; Ir 4.04 0.99 -5.58; Ir -4.13 0.98 -5.57; Ir 2.66 3.34 -5.56; Ta 0.22 4.31 5.89; Ta -4.12 -1.35 5.88; Ta 3.22 2.90 5.91; Ta 1.17 6.47 3.55; Ir 1.33 -0.58 -7.78; Ir -1.40 -0.57 -7.77; Ir -0.05 1.77 -7.78; Ir 1.32 5.69 -5.56; Ta -0.61 -5.57 5.88; Ta -0.21 -0.68 8.23; Ir -0.06 -2.94 -7.79; Ir 2.67 1.77 -7.78; Ir -2.77 1.77 -7.79; Ta 2.16 0.80 8.19; Ta -0.70 2.07 8.23; Ir 2.67 -2.94 -7.78; Ir -2.77 -2.94 -7.78; Ir 4.04 -0.57 -7.78; Ir -4.11 -0.58 -7.77; Ta -3.28 0.80 8.19; Ta -2.59 -2.12 8.24; Ir 1.31 4.13 -7.78; Ta 0.36 -3.41 8.22; Ta 2.85 -2.12 8.24; Ta 1.72 3.65 8.22; Ir -1.41 -5.30 -7.80; Ta -2.06 -4.99 8.23; Ir -0.02 0.19 -9.99; Ir -1.43 -2.11 -9.97; Ir 1.31 -2.16 -9.99; Ir 2.68 0.22 -10.01; Ir 1.29 2.59 -9.97; Ir -2.75 0.22 -10.02; Ir -1.40 2.55 -9.99; Ta 1.15 6.38 8.23; Ir 0.41 0.44 10.51; Ir -2.26 0.37 10.46; Ir -0.98 -2.00 10.50; Ir 1.66 -1.93 10.51; Ir 3.18 0.37 10.46; Ir -0.07 -4.48 -9.98; Ir 1.71 2.67 10.55; Ir -1.04 2.82 10.60; Ir 4.04 2.55 -9.99; Ir -0.07 4.96 -9.97; Ir -3.78 -1.93 10.51; Ir 5.42 0.19 -9.99; Ir 0.35 -4.39 10.55; Ir 2.66 4.90 -9.99; Ir -5.03 0.44 10.51; Ir 0.38 5.07 10.50; Ir -2.40 -4.24 10.60"}, "run_times": ["relaxations with the learned potential PET-MAD, which propose the guest's sites, 4 runs (108 to 112 atoms): 107 to 186 s each on 16 vCPUs (AMD EPYC, Intel Xeon).", "r²SCAN relaxation, 15 runs (108 to 113 atoms): 135 to 2,009 s each on 8 vCPUs (AMD EPYC, Intel Xeon).", "r²SCAN single point, with a search for lower electronic states, in the DFT code, 4 runs (108 to 112 atoms): 302 to 1,222 s each on 16 vCPUs (AMD EPYC, Intel Xeon).", "PBEsol stresses of the perfect crystal, for its lattice, in the DFT code (1 atoms): 5 s on 16 vCPUs (AMD EPYC).", "PBEsol single point, with a search for lower electronic states, in the DFT code, 4 runs (108 to 113 atoms): 139 to 1,074 s each on 8 vCPUs (AMD EPYC, Intel Xeon).", "RPBE stresses of the perfect crystal, for its lattice, in the DFT code (1 atoms): 5 s on 16 vCPUs (AMD EPYC).", "RPBE single point, with a search for lower electronic states, in the DFT code, 4 runs (108 to 113 atoms): 145 to 969 s each on 8 vCPUs (AMD EPYC).", "r²SCAN single point, with a search for lower electronic states, in the DFT code, 8 runs (113 atoms): 49 to 101 s each on one H100.", "r²SCAN relaxation (112 atoms): 18 s on one H200.", "r²SCAN relaxation, 4 runs (112 to 113 atoms): 18 to 21 s each on one H100.", "r²SCAN single point, with a search for lower electronic states, in the DFT code (112 atoms): 77 s on one H200.", "PBEsol single point, with a search for lower electronic states, in the DFT code, 2 runs (113 atoms): 34 to 39 s each on one H100.", "PBEsol single point, with a search for lower electronic states, in the DFT code (112 atoms): 934 s on 16 vCPUs (Intel Xeon).", "RPBE single point, with a search for lower electronic states, in the DFT code, 2 runs (113 atoms): 29 to 31 s each on one H100.", "RPBE single point, with a search for lower electronic states, in the DFT code (112 atoms): 722 s on 16 vCPUs (Intel Xeon 6975P-C)."]}